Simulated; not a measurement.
{"formula": "Ba3ScSb3", "space_group": "P2_1/c", "property": "effective masses", "method": {"name": "r²SCAN+rVV10 without spin–orbit coupling or phonons, as the bare bands' conductivity masses, averaged over each edge's carriers at 300 K", "program": "The DFT code and BoltzTraP2 26.3.1", "known_error": "In our tests against HSE06 with spin–orbit coupling, r²SCAN's mean masses were 8% off for the electrons of 12 semiconductors and 13% off for the holes of nine, which were mostly too light."}, "notes": ["A carrier's mass is the harmonic mean over directions.", "The distance to the next band is the least at one k-point, among the states within 0.1 eV of the edge.", "Spin–orbit coupling on its heavy atoms can change the masses markedly.", "Coordinates of k are in the reciprocal axes of the conventional cell.", "The remaining notes are on the crystal's structure and ground state.", "The gap in r²SCAN+rVV10 is typically 20 to 30% too narrow, by our tests."], "caution": "Some of these results are doubtful; see the notes after them.", "structure": {"cell": {"a": 9.746, "b": 8.628, "c": 13.705, "beta": 99.29}, "sites": [["Ba", "4e", 0.0961, 0.2357, 0.0835], ["Ba", "4e", 0.2156, 0.7381, 0.2232], ["Ba", "4e", 0.4028, 0.178, 0.8808], ["Sc", "4e", 0.3234, 0.5806, 0.9616], ["Sb", "4e", 0.1054, 0.074, 0.3415], ["Sb", "4e", 0.2462, 0.6113, 0.4932], ["Sb", "4e", 0.4367, 0.0774, 0.6385]], "relaxed_in": "r²SCAN+rVV10", "starting_structure": "a calculated one from the Alexandria database"}, "values": {"electron_mass_mₑ": 1.7, "electron_masses_by_direction_mₑ": {"at 14° from [101]": 1.5, "along b": 1.6, "at 5° from [10−1]": 2.1}, "electron_density_of_states_mass_mₑ": 3.6, "effective_density_of_conduction_states_at_300_K_per_cm3": 1.7e+20, "conduction_bottom_at": "near k = (0.25, 0.46, 0)", "distance_to_the_next_conduction_band_eV": 0.0, "hole_mass_mₑ": 1.7, "hole_masses_by_direction_mₑ": {"along b": 1.1, "at 18° from the normal to the ab plane": 1.4, "at 18° from a": 4.8}, "hole_density_of_states_mass_mₑ": 2.6, "effective_density_of_valence_states_at_300_K_per_cm3": 1.1e+20, "valence_top_at": "near k = (0, 0.38, 0)", "distance_to_the_next_valence_band_eV": 0.0}, "ground_state": {"method": "r²SCAN+rVV10", "program": "dft", "energy_above_hull_meV_per_atom": 0, "magnetic_order": "none"}, "notes_on_the_results": {"notes": ["HSE06 puts the conduction bottom at Γ, so the electrons' masses may differ from these."]}, "run_times": {"this_property": ["r²SCAN+rVV10 single point with band energies, 7 runs (28 atoms, 12 k-points): from 10 s (bands at 1 k-point) to 2.6 min (bands at 320 k-points) on 16 vCPUs (AMD EPYC), summing to 10 min.", "BoltzTraP2, band interpolation and Boltzmann transport (28 atoms, 18 bands, 626 irreducible k-points): 14 s on 4 vCPUs (AMD EPYC).", "Together these used 2.7 vCPU-hours."]}}